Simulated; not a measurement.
{"formula": "Ba3Ca2Si2N6", "space_group": "C2/c", "property": "point defect", "of": {"defect": "Cr on Ca's site"}, "method": {"name": "HSE06 supercell at one k-point, with the atoms held where r²SCAN left them after a search in PBEsol, and corrected for its size", "program": "VASP 6.6.1, with our DFT code for the band gap and the permittivities, and pydefect 0.10.1 for the correction", "known_error": "Twelve levels of V to Ni in five semiconductors, none an oxide or halide, lay 0.2 eV too near the valence band on average and up to 0.75."}, "notes": ["Charges from +4 to −2 were calculated, in a supercell of 78 atoms whose images lie 10.1 Å apart. There, at one mean-value k-point, away from Γ, VASP relaxed 42 defect structures with PBEsol, and then, with r²SCAN, the best at each charge that the defect held. A relaxation stops, often at its first step in the second functional, once it is predicted to gain under 4 meV more in the first or 8 meV in the second, and that gain is counted. One that runs out of steps may have up to 50 meV left. The size correction (after Kumagai and Oba) uses a static permittivity of 16.4 to 19.9 by axis.", "Only the nearest neighbours are listed, so longer bonds may be left out.", "The remaining notes are on the crystal's structure and ground state.", "The gap in r²SCAN is typically 20 to 30% too narrow, by our tests."], "caution": "Some of these results are doubtful; see the notes after them.", "values": {"host_band_gap_eV": 2.63, "stable_charges": [2, 1, 0, -1], "transition_levels": [{"charges": "+2/+1", "above_valence_band_eV": 0.81, "below_conduction_band_eV": 1.82}, {"charges": "+1/0", "above_valence_band_eV": 1.25, "below_conduction_band_eV": 1.39}, {"charges": "0/-1", "above_valence_band_eV": 2.46, "below_conduction_band_eV": 0.17}]}, "structure": {"cell": {"a": 10.06, "b": 6.833, "c": 13.288, "beta": 101.51}, "sites": [["Ba", "4e", 0, 0.0964, 0.25], ["Ba", "8f", 0.0599, 0.2373, 0.9923], ["Ca", "8f", 0.152, 0.4406, 0.7174], ["Si", "8f", 0.221, 0.3511, 0.4205], ["N", "8f", 0.0637, 0.4535, 0.3707], ["N", "8f", 0.1671, 0.1036, 0.6613], ["N", "8f", 0.2126, 0.0908, 0.4461]], "relaxed_in": "r²SCAN", "starting_structure": "a calculated one from the Materials Project"}, "ground_state": {"method": "r²SCAN", "program": "our DFT code", "energy_above_hull_meV_per_atom": 0, "magnetic_order": "none"}, "notes_on_the_results": {"notes": ["VASP then ran HSE06 on eight of the defect's structures and on the perfect cell, with the atoms held. Those are the states that were stable in r²SCAN or might become so, with any other spin that lay lowest in PBEsol but that neither of the two could hold, and the hybrid hasn't tested any other charge. The valence-band top is the perfect cell's highest level, moved by r²SCAN's step from its k-point to the true top, and the gap of 2.6 eV is HSE06's by our DFT code.", "As the Fermi level rises through the gap, the defect's charge goes from +2 to +1, then 0, then −1. (+2/+1) lies 0.81 eV above the valence-band top and 1.82 eV below the conduction-band bottom. (+1/0) lies 1.25 eV above the valence-band top and 1.39 eV below the conduction-band bottom. (0/−1) lies 2.46 eV above the valence-band top and 0.17 eV below the conduction-band bottom.", "Counting from the valence-band top, the study from r²SCAN's energies, in the same gap, has (+3/+2) at 0.37 eV; (+2/+1) at 1.14 eV; (+1/0) at 1.51 eV; (0/−1) at 2.43 eV.", "At a charge of +2, with two unpaired electrons and 88% of the atoms' spin on one Cr, it has 4 N at 1.88 to 1.99 Å, where Ca had 5 N at 2.36 to 2.79 Å (of which 1 N is now 3.43 Å away), and lies 0.4 Å off the site, and 2 N atoms have moved 0.8 Å towards the defect's site. At a charge of +1, with three unpaired electrons and 92% of the atoms' spin on one Cr, it has 4 N at 2.00 to 2.13 Å, where Ca had 5 N at 2.36 to 2.79 Å (of which 1 N is now 3.56 Å away), and lies 0.5 Å off the site. At a charge of 0, with four unpaired electrons and 96% of the atoms' spin on one Cr, it has 4 N at 2.10 to 2.26 Å, where Ca had 5 N at 2.36 to 2.79 Å (of which 1 N is now 3.59 Å away), and lies 0.5 Å off the site. At a charge of −1, with five unpaired electrons and 93% of the atoms' spin on one Cr, it has 4 N at 2.15 to 2.51 Å, where Ca had 5 N at 2.36 to 2.79 Å (of which 1 N is now 3.62 Å away), and lies 0.6 Å off the site.", "At a charge of +4 at least one starting structure didn't settle, or rearranged the whole cell, and is left out. Where Cr has a partly filled d or f shell, its levels are less sure, since its structures and spins come from semilocal functionals, and a hybrid too can misplace such a shell.", "HSE06 often makes so wide a gap too narrow, by a few tenths of an eV or, in the widest, by over 2 eV, so levels may lie further from one edge or both than is given, and one just inside the true gap may be missed."]}, "run_times": {"this_property": ["Our DFT code, r²SCAN single point (26 atoms, 24 k-points): 15 s on 4 vCPUs (AMD EPYC).", "Our DFT code, HSE06 single point with band energies (26 atoms, 30 k-points, bands at 2 k-points): 3.7 min on 16 vCPUs (AMD EPYC).", "Our DFT code, r²SCAN single point with band energies (26 atoms, 42 k-points, bands at 4 k-points): 9 s on 16 vCPUs (AMD EPYC).", "Our DFT code, r²SCAN DFPT Γ-point phonons, permittivity and Born charges with their ground state (26 atoms, 36 k-points, further k-points of its own for the field's response): 2.3 min on 16 vCPUs (AMD EPYC).", "pydefect, finite-size charge corrections, 48 runs: 2 to 3 s each on 4 vCPUs, summing to 1.7 min.", "Its runs, timed or not, include those on the perfect crystal, and the semilocal search for the defect's structures."]}}